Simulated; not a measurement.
{"formula": "SrScIn2", "space_group": "Pmma", "property": "orbital make-up of the electronic states", "method": {"name": "r²SCAN, with Löwdin's projections of the states", "program": "our DFT code", "known_error": "In our tests on 61 crystals, our DFT code and VASP agreed within 0.05 eV on a centre and 1 point on a share nine times in ten, but another choice of orbitals often changes a share by 10 to 60% of itself, and typically moves a centre by 0.1 eV, or by 0.3 for an early metal's d and 0.7 for a metal's p."}, "notes": ["Our DFT code projects the states on free atoms' orbitals, made orthogonal by Löwdin's method, and our own script averages over energy, so counts and shares are approximate.", "A shell's centre is the mean energy of the middle 80% of its filled states, over all its element's atoms, and its marks are the means around their 10% and 90% points. Its count includes its share of the bonds, so a formally empty shell has one too.", "Energies are from the Fermi level, and states are counted down to −17 eV. A shell may have gaps between its marks, so its centre is a mean and needn't be a level. Weight in a distant band can pull a mark far out, and the centre too.", "Densities of states are of both spins, and are converged to about 5%, except beside narrow peaks and in dips. Those at the Fermi level are averaged over about 0.1 eV, so beside a steep edge they take in its tail.", "The rest of the states lies in shells that aren't named, such as most elements' outer s, or in no orbital, as between the atoms. Most metals' empty p shells aren't projected on, so their neighbours' counts and shares take in part of that weight.", "The empty d shell of Sr is projected on for the shares, and not for the counts.", "The d shells of Sr and Sc are wide enough to take in part of the neighbours' states, so their weight in the filled states and at the Fermi level can be too high.", "These states are calculated without spin–orbit coupling, which would split In 5p."], "structure": {"cell": {"a": 7.403, "b": 3.71, "c": 7.906}, "sites": [["Sr", "2e", 0.25, 0, 0.0176], ["Sc", "2e", 0.25, 0, 0.4697], ["In", "4j", 0.0297, 0.5, 0.7061]], "relaxed_in": "r²SCAN", "starting_structure": "a calculated one from the Alexandria database"}, "values": {"filled_shells": {"Sc 3d": {"electrons_per_atom": 1.8, "centre_eV": -1.58, "lower_mark_eV": -5.1, "upper_mark_eV": -0.2}, "In 5s": {"electrons_per_atom": 1.4, "centre_eV": -5.56, "lower_mark_eV": -7.4, "upper_mark_eV": -2.4}, "In 5p": {"electrons_per_atom": 2.6, "centre_eV": -2.06, "lower_mark_eV": -5.3, "upper_mark_eV": -0.6}}, "states_at_the_fermi_level_per_eV_per_atom": 0.56, "mean_states_per_eV_per_atom_in_ranges_from_the_fermi_level": {"−1.5 to 0 eV": 0.55, "−0.3 to 0 eV": 0.59, "0 to 0.3 eV": 0.5, "0 to 1.5 eV": 0.94}, "shares_at_the_fermi_level_percent": {"Sc 3d": 45, "In 5p": 30, "Sr 4d": 18, "In 5s": 3, "the rest": 5}, "states_at_the_fermi_level_per_eV_per_atom_of_its_element": {"Sr 4d": 0.4, "Sc 3d": 1.0, "In 5s": 0.034, "In 5p": 0.33}}, "ground_state": {"method": "r²SCAN", "program": "our DFT code", "energy_above_hull_meV_per_atom": 45, "magnetic_order": "none"}, "notes_on_the_results": {"notes": ["Within 1.5 eV of the Fermi level the density of states, per eV and atom and averaged over about 0.1 eV, is highest (1.75) at +0.95 eV. It stays above half of that from +0.63 to +1.23 eV. Within 1.5 eV of the Fermi level it is lowest (0.32) at −0.85 eV."]}, "run_times": {"this_property": ["Our DFT code, r²SCAN single point with density of states, 2 runs (8 atoms, 250 k-points, 1,458-point k-mesh for the density of states): 16 to 30 s each on 16 vCPUs.", "Of these, the runs added for the analysis of the shells (methods run: r²SCAN) used 4.3 vCPU-minutes.", "Of these, the runs added for the analysis of the Fermi level (methods run: r²SCAN) used 8.0 vCPU-minutes.", "A calculation may also rest on runs that weren't added for it."]}}